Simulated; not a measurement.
{"formula": "CaSO4", "space_group": "P6_422", "property": "Seebeck coefficient against doping and temperature", "of": {"carriers": "electrons"}, "method": {"name": "Boltzmann equation at a constant relaxation time, on HSE06's bands with spin–orbit coupling, as our own script fitted them to its levels and r²SCAN's", "program": "The DFT code and BoltzTraP2 26.3.1", "known_error": "In our only tests with gaps over 1 eV in r²SCAN, on three oxides and TiCoSb, whose gaps reach 2.2 eV, it fell short of all 14 measured coefficients, typically by a third."}, "notes": ["BoltzTraP2 interpolated the bands from 37 k-points that symmetry leaves distinct, and misses further points near the edges by about 2 meV.", "Each mass is that of one parabolic band with as many electrons and the same conductivity or Seebeck coefficient.", "The values without an axis are for grains of all orientations side by side.", "While one sign of carrier conducts, the coefficient depends on how the relaxation time changes with energy, and not on its length. The second set of values has scattering in proportion to the density of states, which in doped crystals missed measurements by more, nearly always falling short, and sometimes had the wrong sign.", "The highest power factor is sought among the dopings of 10¹⁷ to 10²¹ per cm³ that give the coefficient the carriers' own sign, and leave the Fermi level within 0.5 eV of the gap.", "Doping only moves the Fermi level in the static crystal's bands, which is crude at 10²¹ per cm³. Phonon drag and polarons are left out, and whether the crystal can be so doped or so heated isn't calculated.", "The remaining notes are on the crystal's structure and ground state.", "A real form can lie above another if it is made at high pressure or temperature. DFT can also misrank two forms, as r²SCAN puts rutile above anatase, and hcp Co above bcc.", "The gap in r²SCAN is typically 20 to 30% too narrow, by our tests."], "caution": "Some of these results are doubtful; see the notes after them.", "values": {"net_doping_per_cm3": [1e+18, 1e+19, 1e+20, 1e+21], "seebeck_coefficient_microvolt_per_K": {"300 K": [-434, -241, -85, null], "600 K": [-524, -328, -147, null], "900 K": [-578, -380, -192, -63]}, "seebeck_coefficient_with_scattering_by_density_of_states_microvolt_per_K": {"300 K": [-383, -196, -57, null], "600 K": [-475, -280, -107, null], "900 K": [-526, -330, -146, -33]}, "seebeck_coefficient_by_axis_microvolt_per_K": {"a": {"300 K": [-434, -241, -84, null], "600 K": [-524, -327, -147, null], "900 K": [-578, -380, -193, -62]}, "c": {"300 K": [-433, -241, -86, null], "600 K": [-525, -328, -147, null], "900 K": [-578, -380, -192, -66]}}, "conductivity_over_relaxation_time_1e18_per_ohm_m_s": {"300 K": [0.044, 0.44, 4.2, null], "600 K": [0.043, 0.42, 4.1, null], "900 K": [0.041, 0.41, 4.0, 34]}, "conductivity_over_relaxation_time_by_axis_1e18_per_ohm_m_s": {"a": {"300 K": [0.044, 0.44, 4.2, null], "600 K": [0.042, 0.42, 4.1, null], "900 K": [0.041, 0.41, 4.0, 34]}, "c": {"300 K": [0.044, 0.44, 4.3, null], "600 K": [0.043, 0.43, 4.2, null], "900 K": [0.042, 0.41, 4.1, 34]}}, "fermi_level_above_the_conduction_band_bottom_eV": {"300 K": [-0.06, 0.0, 0.12, null], "600 K": [-0.19, -0.06, 0.1, null], "900 K": [-0.33, -0.15, 0.07, 0.5]}, "conductivity_mass_in_electron_masses": {"300 K": [0.64, 0.64, 0.66, null], "600 K": [0.66, 0.66, 0.68, null], "900 K": [0.69, 0.69, 0.7, 0.83]}, "seebeck_mass_in_electron_masses": {"300 K": [0.63, 0.63, 0.64, null], "600 K": [0.63, 0.64, 0.64, null], "900 K": [0.64, 0.64, 0.64, 0.72]}, "highest_power_factor_over_relaxation_time_1e10_W_per_m_K2_s": {"300 K": 3.3, "600 K": 9.0, "900 K": 16}, "doping_at_that_power_factor_per_cm3": {"300 K": 5e+19, "600 K": 1e+20, "900 K": 2e+20}, "seebeck_coefficient_at_that_power_factor_microvolt_per_K": {"300 K": -128, "600 K": -137, "900 K": -138}, "gap_of_these_bands_eV": 7.6}, "structure": {"cell": {"a": 6.987, "c": 6.28}, "sites": [["Ca", "3c", 0.5, 0, 0], ["S", "3d", 0.5, 0, 0.5], ["O", "12k", 0.1363, 0.4472, 0.6917]], "relaxed_in": "r²SCAN", "starting_structure": "a measured one from the Crystallography Open Database"}, "ground_state": {"method": "r²SCAN", "program": "dft", "energy_above_hull_meV_per_atom": 13, "magnetic_order": "none"}, "notes_on_the_results": {"notes": ["The bands are r²SCAN's, corrected by a fit to HSE06's own levels at 36 k-points. Near the edges the fit misses a point that is left out of it by about 6 meV, on average.", "The bands have a gap of 7.60 eV, against a gap of 6.54 eV in r²SCAN with spin–orbit coupling.", "Within 0.3 eV of their bottom, the conduction bands have minima at Γ (one valley).", "A null Seebeck coefficient at one doping is where the Fermi level would lie over 0.5 eV beyond the gap, which wasn't calculated.", "The remaining notes are on the crystal's structure and ground state.", "The crystal's relaxation began in space group C222 with 18 atoms in the primitive cell, and ended within 0.03 Å of the higher symmetry of space group P6_422.", "The crystal lies 13 meV per atom above another structure of this formula, a measured one (COD 9017811) in space group Cmcm."]}, "run_times": {"this_property": ["r²SCAN+SOC single point with band energies, 3 runs (18 atoms, 4×4×4 k-mesh): from 10 s (bands at 6 k-points) to 31 s (bands at 37 k-points) on 16 vCPUs (AMD EPYC), summing to 65 s.", "Gaussian-process model of a hybrid's correction to the bands, 3 runs: 1 to 2 s each on 4 vCPUs (AMD EPYC), summing to 4 s.", "HSE06+SOC single point with band energies, 3 runs (18 atoms, 3×3×3 k-mesh, light settings): from 3.8 min (bands at 9 k-points) to 4.7 min (bands at 12 k-points) on 16 vCPUs (AMD EPYC), summing to 13 min.", "BoltzTraP2, band interpolation and Boltzmann transport (18 atoms, 22 bands, 37 irreducible k-points): 4 s on 4 vCPUs (AMD EPYC).", "BoltzTraP2, band interpolation and search for valleys (18 atoms, 22 bands, 37 irreducible k-points): 2 s on 4 vCPUs (AMD EPYC).", "Together these used 3.8 vCPU-hours."]}}